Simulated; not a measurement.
{"formula": "ZrSi2", "space_group": "Cmcm", "property": "dilute substitutional solute", "of": {"solute": "As"}, "method": {"name": "r²SCAN supercell, relaxed in a fixed cell and corrected for its strain", "program": "dft", "known_error": "In pure non-magnetic metals, plain r²SCAN missed 22 measured heats of solution by 0.13 eV on average and up to 0.5, 32 changes of volume by 0.6 Å³ and up to 3.8, with transition metals' the worst, and 18 bindings with a vacancy by 0.07 eV and up to 0.2, and all three heats at saturation were 0.3 to 0.7 eV too high; no compound was checked."}, "notes": ["One atom of As took the place of one of Si or Zr in a supercell of 54 atoms that repeats every 9.3 Å, and the atoms were relaxed in the fixed cell. Each of three unlike sites was calculated.", "No site between the atoms was calculated. Each relaxation kept its starting symmetry, so a lower form with less would have been missed. Zero-point motion and the entropy of vibrations are left out.", "An element's sites are numbered in the order in which the structure lists them."], "structure": {"cell": {"a": 3.687, "b": 14.87, "c": 3.666}, "sites": [["Zr", "4c", 0, 0.1059, 0.25], ["Si", "4c", 0, 0.4483, 0.25], ["Si", "4c", 0, 0.7497, 0.25]], "relaxed_in": "r²SCAN", "starting_structure": "a measured one from the Crystallography Open Database"}, "values": {"replaces": "Si", "site": ["Si", "4c", 0, 0.7497, 0.25], "heat_of_solution_from_its_element_eV": 0.04, "chemical_potential_of_the_replaced_atom_for_that_heat_from_its_element_eV": -0.01, "heat_of_solution_at_saturation_eV": 0.75, "change_of_volume_Å3_per_solute_atom": 3.7}, "ground_state": {"method": "r²SCAN", "program": "dft", "energy_above_hull_meV_per_atom": 0, "magnetic_order": "none"}, "notes_on_the_results": {"notes": ["Its heat of solution on Si2 is 0.04 eV, counted from black As (space group Cmce, not its usual form). That is for the growth of the host that favours the solute most, with a chemical potential, counted from the element at 0 K, of −0.01 eV for Si, in equilibrium with solid ZrSi from the Materials Project. It would be 0.33 eV on Si1 and 2.57 eV on Zr, in the growth that favours each. At saturation the heat on Si2 is 0.75 eV, with chemical potentials, counted from the elements at 0 K, of −0.69 eV for As and 0.00 eV for Si, in equilibrium with elemental Si and solid ZrAs from the Materials Project. The higher that is, the less dissolves.", "Relaxing moves the nearest atoms: 4 Si by 0.08 Å outwards on average; 4 Zr by 0.01 Å inwards on average. By the cell's stress and the host's bulk modulus, each atom of As would swell the crystal by 3.7 Å³, or 22% of a mean atom's volume. No moment was put on the solute."]}, "run_times": {"this_property": ["Choice of a supercell: 2 s on 16 vCPUs (Intel Xeon).", "r²SCAN single point, 3 runs (6 atoms, 1,728 k-points): 17 to 21 s each on 4 vCPUs (AMD EPYC), summing to 55 s.", "r²SCAN single point, 6 runs (54 atoms): from 32 s (16 k-points, spin-polarised) to 88 s (192 k-points) on 16 vCPUs (AMD EPYC), summing to 5.9 min.", "r²SCAN relaxation in a fixed cell, 6 runs (54 atoms, 16 k-points): from 22 s (4 steps) to 32 s (7 steps) on 16 vCPUs (AMD EPYC), summing to 2.6 min.", "Together these used 2.3 vCPU-hours.", "Its runs, timed or not, include those on the perfect crystal, but not any shared ones behind its elements' energies and its competing phases."]}}